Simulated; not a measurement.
{"formula": "BeSiAs2", "space_group": "I-42d", "property": "point defect", "of": {"defect": "interstitial As"}, "method": {"name": "HSE06 supercell at one k-point, with the atoms held where r²SCAN left them after a search in PBEsol, and corrected for its size", "program": "VASP 6.6.1, with our DFT code for the band gap and the permittivities, and pydefect 0.10.1 for the correction", "known_error": "This sort of defect wasn't checked systematically, but donors' levels deeper than 0.1 eV were 0.3 eV from measured ones on average, and anion vacancies' 0.5 eV."}, "notes": ["Charges from +1 to −3 were calculated, in a supercell of 48 atoms whose images lie 10.0 Å apart. There, at one mean-value k-point, away from Γ, VASP relaxed 16 defect structures with PBEsol, and then, with r²SCAN, the best at each charge that the defect held. A relaxation stops, often at its first step in the second functional, once it is predicted to gain under 4 meV more in the first or 8 meV in the second, and that gain is counted. One that runs out of steps may have up to 50 meV left. The size correction (after Kumagai and Oba) uses a static permittivity of 10.5 to 10.8 by axis.", "Only its likeliest places were calculated, so a lower one may have been missed. Only the nearest neighbours are listed, so longer bonds may be left out.", "The remaining notes are on the crystal's structure and ground state.", "The gap in r²SCAN is typically 20 to 30% too narrow, by our tests."], "values": {"host_band_gap_eV": 1.66, "stable_charges": [1, -1], "further_charges_may_be_stable": true, "transition_levels": [{"charges": "+1/-1", "above_valence_band_eV": 0.96, "below_conduction_band_eV": 0.69}]}, "structure": {"cell": {"a": 5.334, "c": 10.646}, "sites": [["Be", "4a", 0, 0, 0], ["Si", "4b", 0, 0, 0.5], ["As", "8d", 0.2331, 0.25, 0.125]], "relaxed_in": "r²SCAN", "starting_structure": "a calculated one from the Materials Project"}, "ground_state": {"method": "r²SCAN", "program": "our DFT code", "energy_above_hull_meV_per_atom": 0, "magnetic_order": "none"}, "notes_on_the_results": {"notes": ["VASP then ran HSE06 on four of the defect's structures and on the perfect cell, with the atoms held. Those are the states that were stable in r²SCAN or might become so, and the hybrid hasn't tested any other charge. The valence-band top is the perfect cell's highest level, moved by r²SCAN's step from its k-point to the true top, and the gap of 1.7 eV is HSE06's by our DFT code.", "As the Fermi level rises through the gap, the defect's charge goes from +1 to −1. (+1/−1) lies 0.96 eV above the valence-band top and 0.69 eV below the conduction-band bottom. It takes more than one electron at once, but there the charge 0 lies 0.03 eV higher, so near that a negative U isn't shown.", "Counting from the valence-band top, the study from r²SCAN's energies, in the same gap, has (+1/−1) at 0.92 eV.", "At a charge of −1, it has 2 Si at 2.19 to 2.49 Å and 1 As at 2.36 Å, and one As atom has moved 0.9 Å away from it. At a charge of +1, it has 1 Be at 2.06 Å and 2 As at 2.36 to 2.46 Å, and one Be atom has moved 0.8 Å away from it."]}, "run_times": {"this_property": ["Our DFT code, r²SCAN single point (8 atoms, 75 k-points): 7 s on 4 vCPUs (AMD EPYC).", "Our DFT code, HSE06 single point with band energies (8 atoms, 5×5×5 k-mesh, bands at 2 k-points): 38 s on 16 vCPUs (AMD EPYC).", "Our DFT code, r²SCAN single point with band energies (8 atoms, 147 k-points, bands at 4 k-points): 8 s on 4 vCPUs (AMD EPYC).", "Our DFT code, r²SCAN DFPT Γ-point phonons, permittivity and Born charges with their ground state (8 atoms, 147 k-points, further k-points of its own for the field's response): 25 s on 16 vCPUs (AMD EPYC).", "pydefect, finite-size charge corrections, 24 runs: 2 to 4 s each on 4 vCPUs, summing to 56 s.", "Its runs, timed or not, include those on the perfect crystal, and the semilocal search for the defect's structures."]}}